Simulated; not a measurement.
{"formula": "C16H28N2O4", "space_group": "P-1", "property": "orbital make-up of the electronic states", "method": {"name": "r²SCAN+rVV10, with Löwdin's projections of the states", "program": "our DFT code", "known_error": "In our tests on 61 crystals, our DFT code and VASP agreed within 0.05 eV on a centre and 1 point on a share nine times in ten, but another choice of orbitals often changes a share by 10 to 60% of itself, and typically moves a centre by 0.1 eV, or by 0.3 for an early metal's d and 0.7 for a metal's p."}, "notes": ["Our DFT code projects the states on free atoms' orbitals, made orthogonal by Löwdin's method, and our own script averages over energy, so counts and shares are approximate.", "A shell's centre is the mean energy of the middle 80% of its filled states, over all its element's atoms, and its marks are the means around their 10% and 90% points. Its count includes its share of the bonds, so a formally empty shell has one too.", "Energies are from the valence-band top, and states are counted down to −12 eV. A shell may have gaps between its marks, so its centre is a mean and needn't be a level. Weight in a distant band can pull a mark far out, and the centre too.", "The shares of the highest filled and the lowest empty state are means over any states that are degenerate with them. Those within 0.3 eV can differ, since a flatter band nearby can outweigh that state.", "The rest of the states lies in shells that aren't named, such as most elements' outer s, or in no orbital, as between the atoms.", "The remaining notes are on the crystal's structure and ground state.", "In a crystal of molecules, the gap in r²SCAN+rVV10 was typically 35 to 45% narrower than by G₀W₀ in our tests."], "caution": "Some of these results are doubtful; see the notes after them.", "values": {"filled_shells": {"C 2p": {"electrons_per_atom": 2.8, "centre_eV": -5.74, "lower_mark_eV": -9.3, "upper_mark_eV": -2.3}, "H 1s": {"electrons_per_atom": 0.7, "centre_eV": -5.99, "lower_mark_eV": -10.4, "upper_mark_eV": -2.8}, "O 2p": {"electrons_per_atom": 4.5, "centre_eV": -4.52, "lower_mark_eV": -8.7, "upper_mark_eV": -1.3}, "N 2p": {"electrons_per_atom": 3.2, "centre_eV": -4.56, "lower_mark_eV": -8.4, "upper_mark_eV": -1.1}}, "shares_within_0.3_eV_of_the_valence_band_top_percent": {"C 2p": 62, "O 2p": 35, "N 2p": 1, "the rest": 2}, "shares_within_0.3_eV_of_the_conduction_band_bottom_percent": {"C 2p": 89, "H 1s": 1, "the rest": 9}, "shares_of_the_highest_filled_state_percent": {"C 2p": 60, "O 2p": 35, "N 2p": 3, "H 1s": 1, "the rest": 2}, "shares_of_the_lowest_empty_state_percent": {"C 2p": 89, "H 1s": 1, "the rest": 10}}, "structure": {"cell": {"a": 6.816, "b": 7.242, "c": 9.404, "alpha": 105.78, "beta": 105.08, "gamma": 106.12}, "sites": [["C", "2i", 0.0197, 0.4028, 0.302], ["C", "2i", 0.0403, 0.9578, 0.7754], ["C", "2i", 0.0652, 0.8849, 0.2328], ["C", "2i", 0.2328, 0.2788, 0.4748], ["C", "2i", 0.3383, 0.1207, 0.4762], ["C", "2i", 0.4012, 0.5468, 0.1096], ["C", "2i", 0.4478, 0.6753, 0.0267], ["C", "2i", 0.4534, 0.3698, 0.084], ["H", "2i", 0.0475, 0.6116, 0.821], ["H", "2i", 0.0606, 0.271, 0.8207], ["H", "2i", 0.116, 0.6248, 0.654], ["H", "2i", 0.119, 0.9794, 0.8992], ["H", "2i", 0.1127, 0.2569, 0.5334], ["H", "2i", 0.1387, 0.5602, 0.3723], ["H", "2i", 0.1679, 0.9804, 0.723], ["H", "2i", 0.179, 0.895, 0.1685], ["H", "2i", 0.309, 0.2649, 0.2187], ["H", "2i", 0.3569, 0.4357, 0.5393], ["H", "2i", 0.323, 0.5838, 0.1944], ["H", "2i", 0.4143, 0.1326, 0.5972], ["H", "2i", 0.4114, 0.8149, 0.0485], ["H", "2i", 0.4653, 0.1466, 0.4237], ["O", "2i", 0.1799, 0.9154, 0.3925], ["O", "2i", 0.4119, 0.2391, 0.1614], ["N", "2i", 0.1247, 0.2537, 0.3098]], "relaxed_in": "r²SCAN+rVV10", "starting_structure": "a measured one from the Crystallography Open Database"}, "ground_state": {"method": "r²SCAN+rVV10", "program": "our DFT code", "energy_above_hull_meV_per_atom": 166, "magnetic_order": "none"}, "notes_on_the_results": {"notes": ["What a shell has below the lowest energy that is counted, as in the 2s bands of N, O and F, is left out, so its count can be short. That limit may run through a band here, so the marks and centres of H 1s may depend on it.", "The remaining notes are on the crystal's structure and ground state.", "Its volume ends 6% smaller than in the measured structure from which it began. The calculation leaves out thermal and zero-point expansion."]}, "run_times": {"this_property": ["Our DFT code, r²SCAN+rVV10 single point with density of states (50 atoms, 48 k-points, 567-point k-mesh for the density of states): 97 s on 16 vCPUs (AMD EPYC)."]}}